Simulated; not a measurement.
{"formula": "K3BAs2", "space_group": "C2/c", "property": "point defect", "of": {"defect": "B vacancy"}, "method": {"name": "HSE06 supercell at one k-point, with the atoms held where r²SCAN+rVV10 left them after a search in PBEsol, and corrected for its size", "program": "VASP 6.6.1, with our DFT code for the band gap and the permittivities, and pydefect 0.10.1 for the correction", "known_error": "This sort of defect wasn't checked systematically, but donors' levels deeper than 0.1 eV were 0.3 eV from measured ones on average, and anion vacancies' 0.5 eV; it binds localised holes less deeply than our study in r²SCAN, by up to 2 eV in the widest gaps."}, "notes": ["Charges from +3 to −3 were calculated, in a supercell of 48 atoms whose images lie 10.5 Å apart. There, at one mean-value k-point, away from Γ, VASP relaxed 30 defect structures with PBEsol, and then, with r²SCAN+rVV10, the best at each charge that the defect held. A relaxation stops, often at its first step in the second functional, once it is predicted to gain under 4 meV more in the first or 8 meV in the second, and that gain is counted. One that runs out of steps may have up to 50 meV left. The size correction (after Kumagai and Oba) uses a static permittivity of 6.6 to 11.4 by axis.", "At a charge of −1 or above, the vacancy's holes can bond the anions around it in many ways. So further starting structures brought those anions together, or moved one towards the empty site. The most promising new structures, if any, were also relaxed in r²SCAN+rVV10, and count where it finds them clearly lower. A still lower one isn't ruled out.", "Each charge's spin was chosen at a k-point that splits degenerate levels, and in PBEsol unless another came close there, so a higher one may be the true one.", "The remaining notes are on the crystal's structure and ground state.", "The gap in r²SCAN+rVV10 is typically 20 to 30% too narrow, by our tests."], "values": {"host_band_gap_eV": 2.1, "stable_charges": [1, 0, -1], "transition_levels": [{"charges": "+1/0", "above_valence_band_eV": 0.61, "below_conduction_band_eV": 1.5}, {"charges": "0/-1", "above_valence_band_eV": 1.29, "below_conduction_band_eV": 0.82}]}, "structure": {"cell": {"a": 9.483, "b": 8.987, "c": 9.194, "beta": 111.88}, "sites": [["K", "4e", 0, 0.1475, 0.25], ["K", "8f", 0.2025, 0.4467, 0.982], ["B", "4e", 0, 0.7838, 0.25], ["As", "8f", 0.1324, 0.2214, 0.6424]], "relaxed_in": "r²SCAN+rVV10", "starting_structure": "a calculated one from the Materials Project"}, "ground_state": {"method": "r²SCAN+rVV10", "program": "our DFT code", "energy_above_hull_meV_per_atom": 0, "magnetic_order": "none"}, "notes_on_the_results": {"notes": ["VASP then ran HSE06 on four of the defect's structures and on the perfect cell, with the atoms held. Those are the states that were stable in r²SCAN or might become so, and the hybrid hasn't tested any other charge. The valence-band top is the perfect cell's highest level, moved by r²SCAN's step from its k-point to the true top, and the gap of 2.1 eV is HSE06's by our DFT code.", "As the Fermi level rises through the gap, the defect's charge goes from +1 to 0, then −1. (+1/0) lies 0.61 eV above the valence-band top and 1.50 eV below the conduction-band bottom. (0/−1) lies 1.29 eV above the valence-band top and 0.82 eV below the conduction-band bottom.", "Counting from the valence-band top, the study from r²SCAN+rVV10's energies, in the same gap, has (+1/0) unsettled at 0.09 eV; (0/−1) at 1.67 eV. That study's energy at a charge of 0 isn't plain r²SCAN's, whose self-interaction tends to spread a carrier. The trapped hole's energy is taken from its orbital, as calculated in the same structure without that carrier.", "At a charge of −1, its 2 nearest As (at first 1.87 Å away) move about 0.55 Å inwards, and two As have formed a bond of 2.61 Å. At a charge of 0, with one unpaired electron and 79% of the atoms' spin on two As, its 2 nearest As (at first 1.87 Å away) move about 0.65 Å inwards, and two As have formed a bond of 2.44 Å. At a charge of +1, with two unpaired electrons and 84% of the atoms' spin on two As, its 2 nearest As (at first 1.87 Å away) move about 0.7 Å inwards, and two As have formed a bond of 2.31 Å.", "With self-interaction taken out, the study in r²SCAN traps a hole 1.67 eV from the valence-band top, at a charge of 0. Methods can differ by half an eV or more on such a carrier, even on one structure."]}, "run_times": {"this_property": ["Our DFT code, r²SCAN single point, 2 runs (12 atoms): 8 s (32 k-points) and 21 s (128 k-points) on 4 vCPUs (AMD EPYC).", "Our DFT code, r²SCAN single point with band energies (12 atoms, 32 k-points, bands at 72 k-points): 10 s on 16 vCPUs (AMD EPYC).", "Our DFT code, r²SCAN single point with band energies, 2 runs (12 atoms, 32 k-points): 11 s (bands at 15 k-points) and 15 s (bands at 21 k-points) on 4 vCPUs (AMD EPYC).", "Our DFT code, HSE06 single point with band energies (12 atoms, 45 k-points, bands at 4 k-points): 2.8 min on 16 vCPUs (AMD EPYC).", "Our DFT code, r²SCAN single point with band energies (12 atoms, 75 k-points, bands at 4 k-points): 11 s on 4 vCPUs (AMD EPYC).", "Our DFT code, r²SCAN DFPT Γ-point phonons, permittivity and Born charges with their ground state (12 atoms, 45 k-points, further k-points of its own for the field's response): 36 s on 16 vCPUs (AMD EPYC).", "pydefect, finite-size charge corrections, 39 runs: 2 to 3 s each on 4 vCPUs, summing to 83 s.", "Its runs, timed or not, include those on the perfect crystal, and the semilocal search for the defect's structures."]}}